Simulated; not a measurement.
{"formula": "SmCoAsO", "space_group": "P4/nmm", "property": "optical response and colour of a metal", "method": {"name": "r²SCAN", "program": "our DFT code", "known_error": "In our tests on 21 metals, its reflectance near 633 nm missed the measured one by 4 percentage points in the median, but by 19 to 28 in copper, TiN and AuAl₂, and in an earlier test by 38 in VN."}, "notes": ["The spectrum is that of independent particles, without local fields or spin–orbit coupling. The free electrons' damping isn't calculated, but taken as 0.1 eV. The transitions between bands are smeared by 0.1 eV, and their lifetimes, which would smooth peaks and dips, are left out.", "A reflectance is a flat surface's at normal incidence, and the colour is that of its mirror reflection in daylight. They and ε are means over polarisations. The film is free-standing and has that mean ε, and the sunlight is AM1.5G. The sphere is far smaller than the wavelength, and a value for a range is a mean over photon energy.", "These are the figures of the magnetic order that is given, and can change much with that order. The plasma energy and colour can be far off if the moments are false. The 4f electrons of Sm are held in the core, so every transition from or to them is missing.", "The lowest plasmon is taken as the first energy at which ε₁ rises through zero with an ε₂ under 2, or under 5 if that zero is sharp. The strongest peak of energy loss can lie far higher. Over 8 eV ε₁ often grazes zero, so the plasmon can be many eV wide, and another zero could have counted. Its energy hasn't been tested against measurement.", "The remaining notes are on the crystal's structure and ground state.", "Sm is calculated as trivalent, with its 4f electrons held in the core, so their moment and levels are left out. Its PAW file is pslibrary's, regenerated with an added f projector that was set by agreement with VASP.", "r²SCAN can give a metal moments that are too large, or that the real one lacks, and can choose the wrong order."], "caution": "The crystal's structure or ground state is in some doubt; see the notes after the results.", "structure": {"origin_choice": 2, "cell": {"a": 3.961, "c": 8.166}, "sites": [["Sm", "2c", 0.25, 0.25, 0.358], ["Co", "2a", 0.75, 0.25, 0], ["As", "2c", 0.25, 0.25, 0.8557], ["O", "2b", 0.75, 0.25, 0.5]], "relaxed_in": "r²SCAN", "starting_structure": "a calculated one from the Materials Project"}, "values": {"unscreened_plasma_energy_of_free_electrons_eV": 3.43, "least_unscreened_plasma_energy_over_polarisations_eV": 0.55, "polarisation_of_plasmon_and_onset": "across c", "lowest_plasmon_eV": 15.52, "interband_onset_eV": 0.33, "reflectance_percent": {"450 nm": 33, "550 nm": 36, "633 nm": 40, "650 nm": 42}, "permittivity_at_633_nm": {"ε1": 2.3, "ε2": 10}, "interband_ε2": {"0.5 eV": 4.4, "0.75 eV": 2.4, "1 eV": 4.6, "1.25 eV": 5.9, "1.5 eV": 9.5, "2 eV": 9.5, "3 eV": 3.9, "5 eV": 8.2}, "colour_CIELAB": {"L*": 66, "a*": 2, "b*": 5, "C*": 5}, "sunlight_absorbed_by_an_opaque_piece_percent": 61, "daylight_through_a_10_nm_film_percent": 45, "width_of_hyperbolic_range_eV": 0.56, "absorption_of_a_small_sphere_in_water_um2_per_um3": {"400 to 700 nm": 20, "700 to 1350 nm": 6.8}, "mean_interband_ε2_from_800_to_2500_nm": 5.2}, "ground_state": {"method": "r²SCAN", "program": "our DFT code", "energy_above_hull_meV_per_atom": 0, "magnetic_order_without_4f_moments": "ferromagnetic", "kind_of_order_is_decided_in_this_method": false}, "notes_on_the_results": {"notes": ["The free electrons' plasma energy is 3.43 eV (4.2 across c and 0.5 along c). The plasmon is given for light polarised across c, where the crystal conducts best. That polarisation's ε₁ first rises through zero at 1.05 eV, but with an ε₂ of 8.0 that is too damped to count as a plasmon. The lowest zero that is sharp, or has little loss, is the plasmon at 15.52 eV.", "Up to 8 eV, the mean ε₂ of the transitions between bands has local peaks of 5.2 at 0.6 eV, 13 at 1.8 eV and 8.4 at 4.9 eV. For light polarised across c, the ε₂ of the transitions between bands first reaches 1 at 0.33 eV. A clear window, in which it stays under 1 just above the plasmon, is looked for only where the plasmon lies under 5 eV.", "At 633 nm, by axis, ε is −0.15 + 12i across c and 7.1 + 6.4i along c. Depending on the polarisation, it reflects 46% across c and 29% along c, a contrast of 16 points by the unrounded values.", "Between 0.5 and 5 eV, a small sphere of it in water absorbs with its most prominent peak at 2.89 eV, where its cross-section for each volume is 28 μm² per μm³ and ε is −0.28 + 5.8i for the polarisation that absorbs most. By 5 eV that cross-section has risen further, to 39. The sphere's plasmon needs ε₁ near −3.5 and a small ε₂.", "From 0.3 eV, the lowest energy that is looked at, to 0.86 eV the crystal is hyperbolic: ε₁ is negative for one polarisation and positive for another, and in both larger in size than ε₂. The loss matters least at 0.39 eV, where ε is −89 + 30i across c and 7.9 + 1.3i along c. Its upper end is set by the negative ε₁, and just beyond it ε is −6.3 + 6.7i across c.", "The remaining notes are on the crystal's structure and ground state.", "The magnetic order is undecided, since the lowest states are too close to rank with confidence."]}, "run_times": {"this_property": ["Our DFT code, r²SCAN single point with independent-particle optics (8 atoms, 784 k-points, 196-point k-mesh for the optics, 111 bands, k·p interpolation between the k-points, spin-polarised): 1.9 min on 4 vCPUs (AMD EPYC)."]}}